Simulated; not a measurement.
{"formula": "Ti4AlC2P", "space_group": "P-6m2", "property": "orbital make-up of the electronic states", "method": {"name": "r²SCAN, with Löwdin's projections of the states", "program": "our DFT code", "known_error": "In our tests on 61 crystals, our DFT code and VASP agreed within 0.05 eV on a centre and 1 point on a share nine times in ten, but another choice of orbitals often changes a share by 10 to 60% of itself, and typically moves a centre by 0.1 eV, or by 0.3 for an early metal's d and 0.7 for a metal's p."}, "notes": ["Our DFT code projects the states on free atoms' orbitals, made orthogonal by Löwdin's method, and our own script averages over energy, so counts and shares are approximate.", "A shell's centre is the mean energy of the middle 80% of its filled states, over all its element's atoms, and its marks are the means around their 10% and 90% points. Its count includes its share of the bonds, so a formally empty shell has one too.", "Energies are from the Fermi level, and states are counted down to −17 eV. A shell may have gaps between its marks, so its centre is a mean and needn't be a level. Weight in a distant band can pull a mark far out, and the centre too.", "Densities of states are of both spins, and are converged to about 5%, except beside narrow peaks and in dips. Those at the Fermi level are averaged over about 0.1 eV, so beside a steep edge they take in its tail.", "The rest of the states lies in shells that aren't named, such as most elements' outer s, or in no orbital, as between the atoms. Most metals' empty p shells aren't projected on, so their neighbours' counts and shares take in part of that weight."], "structure": {"cell": {"a": 3.117, "c": 12.607}, "sites": [["Ti", "2g", 0, 0, 0.3621], ["Ti", "2h", "1/3", "2/3", 0.1792], ["Al", "1a", 0, 0, 0], ["C", "2i", "2/3", "1/3", 0.2682], ["P", "1d", "1/3", "2/3", 0.5]], "relaxed_in": "r²SCAN", "starting_structure": "a calculated one from the Open Quantum Materials Database"}, "values": {"filled_shells": {"Ti 3d": {"electrons_per_atom": 2.8, "centre_eV": -2.39, "lower_mark_eV": null, "upper_mark_eV": -0.3}, "Al 3p": {"electrons_per_atom": 2.3, "centre_eV": -2.34, "lower_mark_eV": -6.0, "upper_mark_eV": -0.7}, "C 2p": {"electrons_per_atom": 3.4, "centre_eV": -3.27, "lower_mark_eV": -4.8, "upper_mark_eV": -2.2}, "P 3p": {"electrons_per_atom": 3.8, "centre_eV": -3.39, "lower_mark_eV": -5.7, "upper_mark_eV": -0.8}}, "states_at_the_fermi_level_per_eV_per_atom": 0.51, "mean_states_per_eV_per_atom_in_ranges_from_the_fermi_level": {"−1.5 to 0 eV": 0.55, "−0.3 to 0 eV": 0.55, "0 to 0.3 eV": 0.41, "0 to 1.5 eV": 0.4}, "shares_at_the_fermi_level_percent": {"Ti 3d": 81, "P 3p": 7, "Al 3p": 4, "C 2p": 3, "the rest": 5}, "states_at_the_fermi_level_per_eV_per_atom_of_its_element": {"Ti 3d": 0.83, "Al 3p": 0.17, "C 2p": 0.056, "P 3p": 0.28}}, "ground_state": {"method": "r²SCAN", "program": "our DFT code", "energy_above_hull_meV_per_atom": 62, "magnetic_order": "none"}, "notes_on_the_results": {"notes": ["Part of Ti 3d lies far down, among the s bands, which pull its lower mark down to −6.8 eV, so that isn't given as a value.", "Within 1.5 eV of the Fermi level the density of states, per eV and atom and averaged over about 0.1 eV, is highest (0.80) at −1.05 eV. It stays above half of that from −1.38 to +0.18 eV. Within 1.5 eV of the Fermi level it is lowest (0.29) at +0.35 eV."]}, "run_times": {"this_property": ["Our DFT code, r²SCAN single point with density of states (8 atoms, 507 k-points, 3,456-point k-mesh for the density of states): 35 s on 4 vCPUs (AMD EPYC)."]}}